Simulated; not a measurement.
{"series": "CH3C(O)2CHC(CH2)O* → CH3C(O)2CC(CH2)O* + H*, on the clean faces of conductors", "what_changes": "the face", "about": "These values are gathered from the members' own records, and the series may have further members that aren't given here. A pair of members is compared in the methods that have both. The methods disagree on it if two put it in opposite orders, each by more than any stated margin, and it's otherwise too close to tell if one is within that margin. Signs are counted likewise. A percentage is null where the mean size is within the margin. Agreement between methods doesn't show that they're right.", "quantities": [{"quantity": "the reaction's energy, in eV", "methods_and_checks": ["Plane-wave PAW DFT. rev-vdW-DF2 made the structures and vibrations, from starts that learned potentials proposed, and r²SCAN+rVV10, optB88-vdW and RPBE are single points on those structures. optB88-vdW is close kin to rev-vdW-DF2, so their agreement shows little, and RPBE has no dispersion, so it binds large fragments too weakly. A star marks what is adsorbed. Each fragment is alone in its cell on a clean face, where a film that grows is crowded and rough. Energies are electronic, with no zero-point energy unless they say so. Against 9 binding energies of H, O and small molecules on Ru, Rh and Ir, derived from measurements, the mean absolute error was 0.33 eV (29% of the mean size) in rev-vdW-DF2, 0.49 (43%) in r²SCAN+rVV10, 0.33 (29%) in optB88-vdW and 0.29 (25%) in RPBE. In rev-vdW-DF2, all of them were too strong. RPBE's error is mostly that of NH₃ and two alkanes, which it binds too weakly or not at all. In rev-vdW-DF2, 7 differences between them of over 0.2 eV (0.61 on average) were 25% off, and 100% had the right sign. So rev-vdW-DF2 missed our pass mark (0.2 eV and 25%, with differences under 50% off and 85% right in sign). Trends between faces are barely tested. No measured case had a halogen, a precursor or a large ligand, or was on Mo or a compound."], "members": [{"member": "Mo(111)", "rev-vdW-DF2": -0.09, "r²SCAN+rVV10": -0.23, "optB88-vdW": 0.02, "RPBE": 0.08}, {"member": "Rh(211)", "rev-vdW-DF2": 0.02, "r²SCAN+rVV10": 0.04, "optB88-vdW": 0.06, "RPBE": 0.01}], "agreement": {"margin": 0.05, "all methods but RPBE": {"on_each_member's_sign": {"agree": 0, "disagree": 0, "too_close_to_tell": 2}, "on_each_pair's_order": {"agree": 0, "disagree": 0, "too_close_to_tell": 1}}, "all methods": {"on_each_member's_sign": {"agree": 0, "disagree": 1, "too_close_to_tell": 1}, "on_each_pair's_order": {"agree": 0, "disagree": 1}}, "r²SCAN+rVV10 against rev-vdW-DF2": {"on_each_member's_sign": {"agree": 1, "disagree": 0, "too_close_to_tell": 1}, "on_each_pair's_order": {"agree": 1, "disagree": 0}, "mean_difference": -0.06, "mean_absolute_difference_as_percent_of_the_mean_size": 145.5, "mean_absolute_difference_in_changes_between_members_as_percent_of_their_mean_size": 145.5}, "optB88-vdW against rev-vdW-DF2": {"on_each_member's_sign": {"agree": 0, "disagree": 0, "too_close_to_tell": 2}, "on_each_pair's_order": {"agree": 0, "disagree": 0, "too_close_to_tell": 1}, "mean_difference": 0.075, "mean_absolute_difference_as_percent_of_the_mean_size": 136.4, "mean_absolute_difference_in_changes_between_members_as_percent_of_their_mean_size": 63.6}, "RPBE against rev-vdW-DF2": {"on_each_member's_sign": {"agree": 0, "disagree": 1, "too_close_to_tell": 1}, "on_each_pair's_order": {"agree": 0, "disagree": 1}, "mean_difference": 0.08, "mean_absolute_difference_as_percent_of_the_mean_size": 163.6, "mean_absolute_difference_in_changes_between_members_as_percent_of_their_mean_size": 163.6}}}, {"quantity": "the barrier, as the rise from the reactants to the highest of them, the top and the products, in eV", "methods_and_checks": ["Plane-wave PAW DFT. rev-vdW-DF2 made the structures and vibrations, from starts that learned potentials proposed, and r²SCAN+rVV10, optB88-vdW and RPBE are single points on those structures. optB88-vdW is close kin to rev-vdW-DF2, so their agreement shows little, and RPBE has no dispersion, so it binds large fragments too weakly. A star marks what is adsorbed. Each fragment is alone in its cell on a clean face, where a film that grows is crowded and rough. Energies are electronic, with no zero-point energy unless they say so. Against 15 barriers of small molecules on Ru, Rh, Ir and NiAl, derived from measurements (three are those of functionals that match molecular beams, one of them RPBE), the mean absolute error was 0.41 eV (46% of the mean size) in rev-vdW-DF2, 0.50 (55%) in r²SCAN+rVV10, 0.35 (39%) in optB88-vdW and 0.16 (18%) in RPBE. On average rev-vdW-DF2 put the 7 from the gas 0.56 eV (77%) too low, the 5 splittings on the surface 0.29 eV (31%) too low and the 3 recombinations 0.28 eV (22%) too high. In rev-vdW-DF2, 29 differences between them of over 0.2 eV (0.87 on average) were 58% off, and 86% had the right sign. So rev-vdW-DF2 missed our pass mark (0.2 eV and 25%, with differences under 50% off and 85% right in sign). RPBE met it. Trends between faces are barely tested. No measured case had a halogen, a precursor or a large ligand, or was on Mo or a silicide."], "members": [{"member": "Mo(111)", "rev-vdW-DF2": 0.86, "r²SCAN+rVV10": 0.92, "optB88-vdW": 0.99, "RPBE": 0.94}, {"member": "Rh(211)", "rev-vdW-DF2": 0.77, "r²SCAN+rVV10": 0.86, "optB88-vdW": 0.82, "RPBE": 0.78}], "agreement": {"margin": 0.05, "all methods but RPBE": {"on_each_member's_sign": {"agree": 2, "disagree": 0}, "on_each_pair's_order": {"agree": 1, "disagree": 0}}, "all methods": {"on_each_member's_sign": {"agree": 2, "disagree": 0}, "on_each_pair's_order": {"agree": 1, "disagree": 0}}, "r²SCAN+rVV10 against rev-vdW-DF2": {"on_each_member's_sign": {"agree": 2, "disagree": 0}, "on_each_pair's_order": {"agree": 1, "disagree": 0}, "mean_difference": 0.075, "mean_absolute_difference_as_percent_of_the_mean_size": 9.2, "mean_absolute_difference_in_changes_between_members_as_percent_of_their_mean_size": 33.3}, "optB88-vdW against rev-vdW-DF2": {"on_each_member's_sign": {"agree": 2, "disagree": 0}, "on_each_pair's_order": {"agree": 1, "disagree": 0}, "mean_difference": 0.09, "mean_absolute_difference_as_percent_of_the_mean_size": 11.0, "mean_absolute_difference_in_changes_between_members_as_percent_of_their_mean_size": 88.9}, "RPBE against rev-vdW-DF2": {"on_each_member's_sign": {"agree": 2, "disagree": 0}, "on_each_pair's_order": {"agree": 1, "disagree": 0}, "mean_difference": 0.045, "mean_absolute_difference_as_percent_of_the_mean_size": 5.5, "mean_absolute_difference_in_changes_between_members_as_percent_of_their_mean_size": 77.8}}}]}